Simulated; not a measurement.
{"formula": "MnWMoO6", "space_group": "Pc", "property": "orbital make-up of the electronic states", "method": {"name": "r²SCAN+U (U = 1.7 eV on Mn, 3 eV on W and 2.7 eV on Mo), with Löwdin's projections of the states", "program": "our DFT code", "known_error": "In our tests on eleven compounds of Cr to Ni, VASP's U, which acts on other orbitals than our DFT code's, gave the d states 1 to 9 points more of the valence edge, in one made the lowest empty state another band's, and moved the d states' centre up by up to 0.4 eV and the anion's p down by up to 0.6 in the five where those were compared, while another choice of orbitals often changes a share by 10 to 60% of itself."}, "notes": ["Our DFT code projects the states on free atoms' orbitals, made orthogonal by Löwdin's method, and our own script averages over energy, so counts and shares are approximate.", "A shell's centre is the mean energy of the middle 80% of its filled states, over all its element's atoms, and its marks are the means around their 10% and 90% points. Its count includes its share of the bonds, so a formally empty shell has one too.", "What a shell has below the lowest energy that is counted, as in the 2s bands of N, O and F, is left out, so its count can be short.", "Energies are from the valence-band top, and states are counted down to −12 eV. A shell may have gaps between its marks, so its centre is a mean and needn't be a level. Weight in a distant band can pull a mark far out, and the centre too.", "The U lowers the filled states of the shell that it acts on and raises the empty ones, so these figures depend on its size.", "The shares of the highest filled and the lowest empty state are means over any states that are degenerate with them. Those within 0.3 eV can differ, since a flatter band nearby can outweigh that state.", "The rest of the states lies in shells that aren't named, such as most elements' outer s, or in no orbital, as between the atoms. Most metals' empty p shells aren't projected on, so their neighbours' counts and shares take in part of that weight.", "These states are calculated without spin–orbit coupling, which would split W 5d.", "The remaining notes are on the crystal's structure and ground state.", "The gap in r²SCAN+U may be too narrow, but a U on Mo or W can also open a gap in a crystal that is really a metal.", "r²SCAN+U can choose the wrong magnetic order, or give one to a crystal that really has none.", "With a U, an order of the d orbitals can distort a crystal far more than it really does."], "caution": "The crystal's structure or ground state is in some doubt; see the notes after the results.", "values": {"filled_shells": {"Mn 3d": {"electrons_per_atom": 5.1, "centre_eV": -2.52, "lower_mark_eV": -5.3, "upper_mark_eV": -0.5}, "W 5d": {"electrons_per_atom": 3.0, "centre_eV": -5.79, "lower_mark_eV": -7.2, "upper_mark_eV": -2.4}, "Mo 4d": {"electrons_per_atom": 3.7, "centre_eV": -3.93, "lower_mark_eV": -7.1, "upper_mark_eV": -0.5}, "O 2p": {"electrons_per_atom": 4.9, "centre_eV": -4.22, "lower_mark_eV": -6.8, "upper_mark_eV": -1.9}}, "shares_within_0.3_eV_of_the_valence_band_top_percent": {"O 2p": 39, "Mn 3d": 33, "Mo 4d": 20, "W 5d": 4, "the rest": 4}, "shares_within_0.3_eV_of_the_conduction_band_bottom_percent": {"Mo 4d": 54, "W 5d": 22, "O 2p": 20, "Mn 3d": 2, "the rest": 3}, "shares_of_the_highest_filled_state_percent": {"Mn 3d": 49, "O 2p": 40, "W 5d": 5, "Mo 4d": 2, "the rest": 4}, "shares_of_the_lowest_empty_state_percent": {"Mo 4d": 55, "W 5d": 20, "O 2p": 17, "Mn 3d": 4, "the rest": 5}, "other_spins_edge_below_the_valence_band_top_eV": 0.19, "other_spins_edge_above_the_conduction_band_bottom_eV": 0.52, "top_and_bottom_have_opposite_spins": true}, "structure": {"cell": {"a": 4.728, "b": 4.742, "c": 10.371, "beta": 116.39}, "sites": [["Mn", "2a", 0, 0.2457, 0], ["W", "2a", 0.3311, 0.257, 0.3358], ["Mo", "2a", 0.6728, 0.2447, 0.6708], ["O", "2a", 0.0508, 0.0297, 0.8296], ["O", "2a", 0.3103, 0.4424, 0.4927], ["O", "2a", 0.3969, 0.0495, 0.1883], ["O", "2a", 0.62, 0.4601, 0.8256], ["O", "2a", 0.6877, 0.072, 0.4975], ["O", "2a", 0.9925, 0.4545, 0.1874]], "relaxed_in": "r²SCAN+U (U = 1.7 eV on Mn, 3 eV on W and 2.7 eV on Mo)", "starting_structure": "a calculated one from the Alexandria database"}, "ground_state": {"method": "r²SCAN+U", "program": "our DFT code", "energy_above_hull_meV_per_atom": 68, "magnetic_order": "ferrimagnetic"}, "notes_on_the_results": {"notes": ["The remaining notes are on the crystal's structure and ground state.", "The crystal's relaxation began in space group P4_2nm with 18 atoms in the primitive cell, and didn't keep that symmetry.", "The electrons with a U may settle in several states, and this is the lowest that a search found in this cell."]}, "run_times": {"this_property": ["Our DFT code, r²SCAN+U single point with density of states (18 atoms, 108 k-points, 864-point k-mesh for the density of states, spin-polarised): 1.8 min on 16 vCPUs (AMD EPYC)."]}}